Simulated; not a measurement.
{"formula": "SiC", "space_group": "F-43m", "property": "point defect", "of": {"defect": "interstitial Na"}, "method": {"name": "HSE06 supercell at one k-point, with the atoms relaxed from where r²SCAN left them after a search in PBEsol, and corrected for its size, with r²SCAN's changes of energy in a larger supercell of 144 atoms", "program": "VASP 6.6.1, with our DFT code for the band gap and the permittivities, and pydefect 0.10.1 for the correction", "known_error": "This sort of defect wasn't checked systematically, but donors' levels deeper than 0.1 eV were 0.3 eV from measured ones on average, and anion vacancies' 0.5 eV; those tests had no larger supercell and no relaxation in the hybrid. This method failed a later check on impurities of many sorts, though it would have passed without the cases in Ge. It missed 11 of 52 measured levels, and we allowed at most a fifth. With each missed one put at a band edge, it was off by 17% of the gap on average, and a guess of mid-gap by 24%. That leaves out 54 more, which it hadn't settled or hadn't been run for. Of the 33 in hosts other than Ge it missed 2, and was off by 9%, against that guess's 24%."}, "notes": ["Charges from +1 to −1 were calculated, in a supercell of 72 atoms whose images lie 9.7 Å apart. There, at one mean-value k-point, away from Γ, VASP relaxed eight defect structures with PBEsol, and then, with r²SCAN, the best at each charge that the defect held. A relaxation stops, often at its first step in the second functional, once it is predicted to gain under 4 meV more in the first or 8 meV in the second, and that gain is counted. One that runs out of steps may have up to 50 meV left. The size correction (after Kumagai and Oba) uses a static permittivity of 9.8.", "Only its likeliest places were calculated, so a lower one may have been missed. Only the nearest neighbours are listed, so longer bonds may be left out.", "A shallow level's depth isn't the hybrid's own, since the model takes its mass and permittivity from the study in r²SCAN.", "The remaining notes are on the crystal's structure and ground state.", "The gap in r²SCAN is typically 20 to 30% too narrow, by our tests."], "caution": "Some of these results are doubtful; see the notes after them.", "values": {"host_band_gap_eV": 2.23, "stable_charges": [1, 0], "transition_levels": [{"charges": "+1/0", "above_valence_band_eV": 2.19, "below_conduction_band_eV": 0.04, "kind": "shallow donor"}]}, "structure": {"cell": {"a": 4.356}, "sites": [["Si", "4a", 0, 0, 0], ["C", "4c", 0.25, 0.25, 0.25]], "relaxed_in": "r²SCAN", "starting_structure": "a measured one from the Crystallography Open Database"}, "ground_state": {"method": "r²SCAN", "program": "our DFT code", "energy_above_hull_meV_per_atom": 0, "magnetic_order": "none"}, "notes_on_the_results": {"notes": ["VASP then relaxed the perfect cell and two of the defect's structures in HSE06, on the same lattice. The perfect cell's atoms hardly moved. The valence-band top is the perfect cell's highest level, moved by r²SCAN's step from its k-point to the true top, and the gap of 2.2 eV is HSE06's by our DFT code.", "With r²SCAN, VASP also relaxed the states that are stable or nearly so in a larger supercell, of 144 atoms whose images lie 12.7 Å apart, and corrected them likewise. That changed their energies by −0.06 eV at +1. HSE06 wasn't run in that cell, and its energies at those charges are given the same changes.", "As the Fermi level rises through the gap, the defect's charge goes from +1 to 0. (+1/0) is shallow: no deeper state of its electron was found, and a hydrogen-like model with a calculated band mass of 0.29 free-electron masses binds it by roughly 0.042 eV. No negative state was found to be stable in the gap.", "Counting from the valence-band top, the study from r²SCAN's energies, in the same gap, has (+1/0) shallow, about 0.042 eV from the conduction-band bottom by a hydrogen-like model.", "At a charge of +1, it has 4 C at 1.99 Å and 6 Si at 2.32 Å.", "In HSE06 some of the charge is in a band at a charge of 0, so that state is left out.", "The defect's own relaxation in HSE06 gained 0.00 eV at +1.", "These further numbers aren't settled. A state at a charge of 0 isn't counted, since some of the charge is in a band. If it is counted, then by HSE06's own states, at +1 and 0, (+1/0) lies 0.35 eV inside the conduction band. The energy of so spread an electron depends on the cell. At its one k-point, the perfect crystal's lowest empty level lies 0.76 eV above the conduction-band bottom, and the electron gains up to 0.18 eV by exchange with itself.", "The functionals r²SCAN, HSE06 and DD-RSH-CAM agree that this defect can turn positive (a donor level), and that it is stable at a charge of +1 and 0. A level counts here however deep it is, and needn't dope the crystal. The one level that can be compared is (+1/0): r²SCAN, HSE06 and DD-RSH-CAM make it shallow by the same hydrogen-like model, and differ by under 1% of the gap. These results aren't independent: each hybrid starts from r²SCAN's structures and spins and tries no other charge, and r²SCAN takes HSE06's band edges.", "Across a series of dopants between the atoms in this crystal, r²SCAN, HSE06 and DD-RSH-CAM agree on the trend of the levels that all three give as values. Among 9 dopants, 35 pairs of those levels have the same charges and lie at least 5% of the gap apart in some functional, and all three put 35 of these pairs in the same order. That leaves out any level that one of them doesn't settle, on which they may agree less. On whether a dopant can turn positive, negative, both or neither anywhere in the gap, they agree for 9 of the 9 whose stable charges all three give."]}, "run_times": {"this_property": ["Our DFT code, r²SCAN single point (2 atoms, 432 k-points): 3 s on 4 vCPUs (AMD EPYC).", "Our DFT code, HSE06 single point with band energies (2 atoms, 432 k-points, bands at 1 k-point): 4 s on 16 vCPUs (AMD EPYC).", "Our DFT code, r²SCAN single point with band energies (2 atoms, 10×10×10 k-mesh, bands at 4 k-points): 3 s on 4 vCPUs (AMD EPYC).", "Our DFT code, r²SCAN DFPT Γ-point phonons, permittivity and Born charges with their ground state (2 atoms, 432 k-points, further k-points of its own for the field's response): 5 s on 4 vCPUs (AMD EPYC).", "pydefect, finite-size charge corrections, 10 runs: 2 to 3 s each on 4 vCPUs, summing to 21 s.", "Its runs, timed or not, include those on the perfect crystal, and the semilocal search for the defect's structures."]}}